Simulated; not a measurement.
{"formula": "Co2TaTe3", "space_group": "P2_1/m", "property": "relaxed structure and formation energy", "method": {"name": "r²SCAN+rVV10", "program": "dft", "known_error": "On layered crystals in our tests, it missed measured formation enthalpies by 0.08 eV per atom and volumes by 1.9% on average. Its competing phases and elements may have used any of our builds. Put on one zero, their energies agreed within 0.13 meV per atom in nine of ten, but about one magnetic run in fifty ended in another state."}, "notes": ["A learned potential took the relaxation's first steps, and DFT finished it. No distortion of lower symmetry was looked for, except any that an order of spins or orbitals brings, so the crystal may be unstable against one.", "The values with spin–orbit coupling rest on a further run, with no atom moved and the spins started along c. All the others leave it out.", "The hull is built from a list of measured and predicted phases of these elements, in the same method. Most of those were relaxed by a learned potential and then loosely by DFT, which in a few left the potential's cell as it was.", "In our tests the cohesive energies of 22 transition metals missed by 0.4 eV per atom on average, and a compound carries its elements' errors in proportion.", "The states at the Fermi level are averaged over about 0.1 eV.", "A label such as Co1 counts that element's sites, in the structure's order.", "The formation energy is relative to ferromagnetic fcc Co (lower in r²SCAN+rVV10 than its usual form), bcc Ta and trigonal Te.", "Our list of phases has no other structure of this formula, so none was compared.", "r²SCAN+rVV10 can give a metal moments that are too large, or that the real one lacks, and can choose the wrong order.", "r²SCAN puts the magnetic metals Cr, Fe and Co too low in energy beside many of their compounds, so this crystal's energy above the hull may be too high."], "caution": "Some of these results are doubtful; see the notes after them.", "structure": {"cell": {"a": 7.576, "b": 3.743, "c": 10.224, "beta": 108.69}, "sites": [["Co", "2e", 0.0294, 0.25, 0.4282], ["Co", "2e", 0.5894, 0.25, 0.0832], ["Ta", "2e", 0.2006, 0.25, 0.6983], ["Te", "2e", 0.5772, 0.25, 0.8286], ["Te", "2e", 0.7296, 0.25, 0.4998], ["Te", "2e", 0.9485, 0.25, 0.1645]], "relaxed_in": "r²SCAN+rVV10", "before_relaxation": {"source": "a calculated one from the Alexandria database", "space_group": "P2_1/m", "cell": {"a": 7.875, "b": 3.732, "c": 10.614, "beta": 111.19}, "sites": [["Co", "2e", 0.0305, 0.25, 0.4321], ["Co", "2e", 0.5907, 0.25, 0.0849], ["Ta", "2e", 0.2011, 0.25, 0.6947], ["Te", "2e", 0.5728, 0.25, 0.8394], ["Te", "2e", 0.7309, 0.25, 0.4959], ["Te", "2e", 0.9416, 0.25, 0.1728]]}}, "values": {"formation_energy_eV_per_atom": -0.244, "energy_above_hull_meV_per_atom": 62, "cohesive_energy_eV_per_atom": 4.55, "band_gap_eV": 0.0, "states_at_fermi_level_per_eV_per_atom": 0.25, "unenhanced_sommerfeld_coefficient_mJ_per_K2_per_mol_of_atoms": 0.59, "density_g_per_cm3": 8.24, "volume_Å3_per_atom": 22.89, "magnetic_order": "antiferromagnetic", "kind_of_order_is_decided_in_this_method": false, "net_moment_μB_per_formula_unit": 0.0, "formation_energy_with_spin_orbit_eV_per_atom": -0.238, "band_gap_with_spin_orbit_eV": 0.0, "states_at_fermi_level_with_spin_orbit_per_eV_per_atom": 0.26, "dimensions_of_bonding": 2, "is_polar": false, "nearest_neighbours_Å": {"Co–Co": 2.51, "Co–Te": 2.55, "Co–Ta": 2.6}, "neighbours": {"Co1": "2 Co at 2.51 Å, 4 Te (2 at 2.55, 1 at 2.57 and 1 at 2.60 Å) and 3 Ta (2 at 2.60 and 1 at 2.65 Å) [CoTe₄ tetrahedron, angles 94 to 122°]", "Co2": "4 Te (1 at 2.57 and 3 at 2.58 Å), 2 Co at 2.60 Å and 2 Ta at 2.96 Å [CoTe₄ tetrahedron, angles 91 to 119°]", "Ta": "5 Co (2 at 2.60, 1 at 2.65 and 2 at 2.96 Å) and 5 Te (1 at 2.74, 2 at 2.79 and 2 at 2.93 Å) [1 more Te at 3.49 Å]", "Te1": "3 Co (1 at 2.57 and 2 at 2.58 Å) and 1 Ta at 2.74 Å", "Te2": "3 Co (2 at 2.55 and 1 at 2.60 Å) and 2 Ta at 2.93 Å", "Te3": "2 Co at 2.57 and 2.58 Å and 2 Ta at 2.79 Å"}, "shortest_distances_of_other_pairs_Å": {"Ta–Ta": 3.74}, "lowest_mixture_of_other_formulas": [{"formula": "CoTaTe2", "space_group": "P3m1", "share_of_atoms": 0.667, "formation_energy_eV_per_atom": -0.388, "structure_is_from": "Alexandria"}, {"formula": "CoTe2", "space_group": "Pnnm", "share_of_atoms": 0.25, "formation_energy_eV_per_atom": -0.192, "structure_is_from": "the Materials Project"}, {"formula": "Co", "share_of_atoms": 0.083}], "energy_above_that_mixture_meV_per_atom": 62}, "notes_on_the_results": {"notes": ["Through its 4 Te, Co1 shares edges with 2 Co and 3 Ta, and corners with 3 Co (Co–Te–Co 94 to 102°) and 2 Ta. Through its 4 Te, Co2 shares edges with 2 Co and 2 Ta, and corners with 3 Co (Co–Te–Co 93 to 102°) and 1 Ta. Through its 5 Te, Ta shares edges with 5 Co and 2 Ta, and corners with 3 Co.", "The strongest bonds, judged by their lengths, form layers, and the shortest contact between those is Te–Te at 3.89 Å.", "The CoTaTe₂ in the mixture lies 83 meV per atom below a measured form, which is in space group P2_1/c (COD 4345766).", "The magnetic order is undecided, since the lowest states are too close to rank with confidence.", "It has no gap, as the valence and conduction bands overlap, by at least 0.65 eV.", "With spin–orbit coupling it has no gap, as the valence and conduction bands overlap by at least 0.63 eV. Without it there is none, as they overlap by at least 0.65 eV. The two overlaps come from different k-points, so a change in them needn't all be the coupling's."]}, "run_times": {"relaxation_and_ground_state": ["The learned potential PET-OMat, first guess at the structure, which DFT may not use (12 atoms): 13 s on 4 vCPUs (AMD EPYC).", "r²SCAN+rVV10 single point (12 atoms, 36 k-points, spin-polarised): 28 s on 4 vCPUs (Intel Xeon).", "r²SCAN+rVV10 single point, 34 runs (light settings): from 8 s (12 atoms, 120 k-points, spin-polarised) to 57 s (24 atoms, 72 k-points, spin-polarised) on 16 vCPUs, summing to 13 min.", "r²SCAN+rVV10 relaxation, 11 runs (spin-polarised): from 14 s (12 atoms, 140 k-points, 2 steps) to 2.5 min (24 atoms, 168 k-points, 4 steps) on 16 vCPUs, summing to 11 min.", "r²SCAN+rVV10 single point (12 atoms, 120 k-points, spin-polarised, light settings): 7.5 min on 16 vCPUs (Intel Xeon).", "r²SCAN+rVV10 relaxation (24 atoms, 72 k-points, spin-polarised, 8 steps): 6.8 min on 16 vCPUs (Intel Xeon).", "r²SCAN+rVV10 single point with band energies, 3 runs (24 atoms, 168 k-points, spin-polarised): from 46 s (bands at 8 k-points) to 4.1 min (bands at 138 k-points) on 16 vCPUs, summing to 6.0 min.", "r²SCAN+rVV10 single point with density of states (24 atoms, 42 k-points, 336-point k-mesh for the density of states, spin-polarised): 46 s on 16 vCPUs (AMD EPYC).", "r²SCAN+rVV10+SOC single point with density of states (24 atoms, 42 k-points, 336-point k-mesh for the density of states): 2.5 min on 16 vCPUs (AMD EPYC).", "r²SCAN+rVV10+SOC single point with band energies (24 atoms, 42 k-points, bands at 16 k-points): 72 s on 16 vCPUs (AMD EPYC).", "Together these used 13 vCPU-hours."]}}